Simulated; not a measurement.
{"formula": "Cu3TaTeS3", "space_group": "R3m", "property": "piezoelectric response", "method": {"name": "r²SCAN, from the Berry phases and stresses of strained cells, the Born charges and the vibrations at Γ, at 0 K", "program": "dft", "known_error": "In our tests of r²SCAN on three crystals like wurtzite, d₃₃ was 2 to 20% from the measured one, and a soft crystal's coefficients, or those whose electrons' and atoms' parts largely cancel, can be much further off."}, "notes": ["The coefficients are the independent ones of one domain, in Voigt's notation, with x along a and y in the plane of a and b. e is for a held strain, and d for a free crystal. Both change sign in the inverted crystal.", "The values leave out spin–orbit coupling.", "The remaining notes are on the crystal's structure and ground state.", "r²SCAN puts Cu's and Ag's filled d levels too high, so such a compound's gap is typically 0.6 to 1.1 eV too narrow, and can close."], "structure": {"cell": {"a": 8.073, "c": 9.37}, "sites": [["Cu", "9b", 0.1631, 0.8369, 0], ["Ta", "3a", 0, 0, 0.1708], ["Te", "3a", 0, 0, 0.4526], ["S", "9b", 0.1788, 0.8212, 0.7524]], "relaxed_in": "r²SCAN", "starting_structure": "a calculated one, made by putting other elements into a structure from the Materials Project or the Crystallography Open Database and relaxing it with the learned potential PET-OMat"}, "values": {"largest_longitudinal_e_C_per_m2": 0.17, "largest_longitudinal_d_pC_per_N": 3.3, "largest_shear_d_pC_per_N": 5.5, "size_of_hydrostatic_d_pC_per_N": 2.2, "largest_longitudinal_g_mV_m_per_N": 53.5, "largest_thickness_coupling_k2_percent": 0.7, "largest_shear_thickness_coupling_k2_percent": 1.2, "largest_clamped_film_e31f_C_per_m2": 0.16, "largest_harvesting_figure_GPa": 0.44, "e_C_per_m2": {"e15": -0.06, "e22": -0.11, "e31": -0.12, "e33": -0.01}, "d_pC_per_N": {"d15": -2.6, "d22": -2.4, "d31": -1.7, "d33": 1.1}, "elastic_constants_GPa": {"C11": 72.9, "C12": 20.4, "C13": 29.5, "C33": 73.9, "C44": 33.3, "C14": 4.8}}, "ground_state": {"method": "r²SCAN", "program": "dft", "energy_above_hull_meV_per_atom": 0, "magnetic_order": "none"}, "notes_on_the_results": {"notes": ["The longitudinal e is largest in size along (x, y, z) = (0.00, 0.91, 0.41), at −0.17 C/m². Of that, +0.06 comes from the electrons with the atoms held, and −0.23 from the atoms' shifts, to which the vibration at 410 cm⁻¹ (81% S and 17% Ta, by kinetic energy) gives −0.24.", "A plate's most nearly longitudinal thickness vibration has a coupling k² of up to 0.7%, with the plate's normal along (x, y, z) = (0.00, 0.94, 0.35). Along it, the static permittivity with the cell held is 6.8, and the stiffness against stretching is 72 GPa. A shear thickness vibration's k² is up to 1.2%, with the normal along a. Its motion is along (x, y, z) = (0.00, 0.89, −0.45), with an e of 0.13 C/m² in size and a stiffness at zero field of 23.8 GPa. The static permittivity along that normal is 6.8.", "In a film that its substrate holds in the plane, the transverse coefficient e₃₁,f, which is the charge on its faces for a stretch in the plane, is up to 0.16 C/m² in size, with the film's normal along (x, y, z) = (0.00, −0.99, 0.16). With that normal, e₃₁,f is −0.16 C/m² for a stretch along (x, y, z) = (1.00, 0.00, 0.00), against −0.02 for one across that. Of the −0.16, +0.05 comes from the electrons with the atoms held, and −0.21 from the atoms' shifts, to which the vibration at 410 cm⁻¹ (81% S and 17% Ta, by kinetic energy) gives −0.26. The harvesting figure e₃₁,f²/ε is up to 0.44 GPa, with the normal along (x, y, z) = (0.00, −0.99, 0.16), where the film's relative permittivity is 6.8.", "In size, the largest longitudinal d is 3.3 pC/N, along (x, y, z) = (0.00, 0.94, 0.35). The largest voltage coefficient g of a plate with electrodes on its faces, which is d over the free crystal's permittivity, both along its normal, is 53.5 mV m/N, along (x, y, z) = (0.00, 0.94, 0.35). The largest shear coefficient of any cut is 5.5 pC/N in size, with the field along a, and the shear in a plane that contains the field. The hydrostatic coefficient, which is the polarisation that an equal pressure on all sides gives, is 2.2 pC/N in size. For a field along the polar axis, in whichever sense gives the larger result, the least of the three principal strain coefficients is −1.1 pC/N."]}, "run_times": {"this_property": ["r²SCAN DFPT Γ-point phonons, permittivity and Born charges with their ground state (8 atoms, 108 k-points, further k-points of its own for the field's response): 36 s on 16 vCPUs (AMD EPYC).", "r²SCAN single point with Berry-phase polarisation, 5 runs (8 atoms, 5×5×5 k-mesh): 11 to 16 s each on 4 vCPUs (AMD EPYC), summing to 73 s.", "Together these used 14 vCPU-minutes."]}}